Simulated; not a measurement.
{"formula": "CaRh4In", "space_group": "F-43m", "property": "plasma frequency and Fermi velocity", "method": {"name": "r²SCAN", "program": "The DFT code and BoltzTraP2 26.3.1", "known_error": "In our tests on 28 metals, its plasma frequencies missed the measured ones by 13% in the median and were mostly too high, most of all in the magnets Fe and FeSn, at 1.7 and 2.6 times the measured."}, "notes": ["BoltzTraP2 interpolated the bands from 195 irreducible k-points. The sums over the Fermi surface are at 300 K, without spin–orbit coupling. The plasma frequency is Drude's, unscreened. All electrons are taken to have one mean free path λ, which isn't calculated. Correlations that make electrons heavier are left out."], "values": {"plasma_frequency_eV": 4.4, "rms_fermi_velocity_1e5_m_per_s": 4.36, "resistivity_times_mean_free_path_1e-16_ohm_m2": 11.5}, "structure": {"cell": {"a": 7.401}, "sites": [["Ca", "4a", 0, 0, 0], ["Rh", "16e", 0.6245, 0.6245, 0.6245], ["In", "4c", 0.25, 0.25, 0.25]], "relaxed_in": "r²SCAN", "starting_structure": "a calculated one from the Alexandria database"}, "ground_state": {"method": "r²SCAN", "program": "dft", "energy_above_hull_meV_per_atom": 85, "magnetic_order": "none"}, "notes_on_the_results": {"notes": ["On their own k-mesh, these sums have 0.66 states per eV and atom at the Fermi level."]}, "run_times": {"this_property": ["r²SCAN single point with band energies, 5 runs (6 atoms, 432 k-points): from 5 s (bands at 35 k-points) to 36 s (bands at 320 k-points) on 4 vCPUs, summing to 1.7 min.", "BoltzTraP2, band interpolation and Boltzmann transport, 3 runs (6 atoms, 7 bands): from 5 s (35 irreducible k-points) to 7 s (195 irreducible k-points) on 4 vCPUs (Intel Xeon), summing to 18 s.", "Together these used 7.9 vCPU-minutes."]}}